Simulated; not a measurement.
{"formula": "Y2SiO5", "space_group": "P2_1/c", "property": "surface energy and band edges", "of": {"face": "(0 1 0)", "termination": "O, with Y2O2 at 1.04 Å beneath it as cut"}, "method": {"name": "r²SCAN on a slab, with HSE06 for the band edges that are marked so", "program": "dft", "known_error": "In our tests on ten faces, ionisation energies were on average 0.4 eV off in HSE06 and 0.8 in r²SCAN, and up to 1.1 and 1.7 too low (MgO), and seven faces' affinities 0.3 and 0.4 eV off on average, and up to 0.9 and 1.2; the surface energy is untested."}, "notes": ["The band edges are the crystal's own, and leave out the face's states in the gap.", "The cut isn't flat, but goes round some atoms.", "The cut breaks 20.6 Y–O (2.24 to 2.49 Å) bonds per nm², for the two new faces together.", "The slab is bare and stoichiometric. A learned potential (PET-OMat) chose its cut and starting positions, from which r²SCAN relaxed it, with its middle held. A reconstruction may have been missed.", "The remaining notes are on the crystal's structure and ground state.", "The gap in r²SCAN is typically 20 to 30% too narrow, by our tests."], "caution": "The crystal's structure or ground state is in some doubt; see the notes after the results.", "values": {"surface_energy_J_per_m2": 1.13, "ionisation_energy_eV": 6.83, "electron_affinity_eV": 1.42, "ionisation_energy_hse06_eV": 7.6, "electron_affinity_hse06_eV": 1.09, "gap_at_face_eV": 4.54, "filled_surface_states_above_valence_top_eV": 0.42, "empty_surface_states_below_conduction_bottom_eV": 0.44, "tensile_surface_stress_averaged_over_directions_N_per_m": 1.8, "outer_atoms_move_out_from_slab_middle_A": {"O": -0.13}}, "structure": {"cell": {"a": 9.051, "b": 6.872, "c": 6.689, "beta": 106.13}, "sites": [["Y", "4e", 0.0268, 0.1253, 0.2325], ["Y", "4e", 0.3763, 0.1394, 0.0621], ["Si", "4e", 0.2995, 0.5884, 0.0277], ["O", "4e", 0.1153, 0.6352, 0.9922], ["O", "4e", 0.1139, 0.119, 0.94], ["O", "4e", 0.292, 0.0713, 0.3404], ["O", "4e", 0.3747, 0.0487, 0.728], ["O", "4e", 0.3961, 0.7188, 0.5216]], "relaxed_in": "r²SCAN", "starting_structure": "a calculated one from the Open Quantum Materials Database", "slab": {"atoms": 96, "thickness_A": 20.6, "surface_cell": {"a": 6.69, "b": 9.05, "gamma": 73.9}}}, "ground_state": {"method": "r²SCAN", "program": "dft", "energy_above_hull_meV_per_atom": 12, "magnetic_order": "none"}, "notes_on_the_results": {"notes": ["The remaining notes are on the crystal's structure and ground state.", "The crystal lies 12 meV per atom above another structure of this formula, a measured one (COD 1542007) in space group C2/c."]}, "run_times": {"this_property": ["The learned potential PET-OMat, first guess at the structure, which DFT may not use (32 atoms): 13 s on 4 vCPUs (AMD EPYC).", "The learned potential PET-OMat, screening and relaxations of candidate slabs, 4 runs: from 5.7 min (at most 200 atoms, 1 face) to 19 min (at most 128 atoms, 15 faces) on 16 vCPUs (AMD EPYC), summing to 39 min.", "r²SCAN relaxation in a fixed cell, 6 runs (cell with vacuum): from 24 s (64 atoms, 9 k-points, 6 steps) to 57 s (96 atoms, 6 k-points, 6 steps) on 16 vCPUs (AMD EPYC), summing to 3.8 min.", "r²SCAN single point, 8 runs (cell with vacuum): from 13 s (64 atoms, 9 k-points) to 54 s (96 atoms, 9 k-points) on 16 vCPUs (AMD EPYC), summing to 3.7 min.", "r²SCAN single point, 4 runs: from 17 s (32 atoms, 3×3×3 k-mesh) to 49 s (64 atoms, 4 k-points, cell with vacuum) on 4 vCPUs (AMD EPYC), summing to 1.7 min.", "r²SCAN single point with band energies, 3 runs (96 atoms, 9 k-points, cell with vacuum): from 45 s (bands at 16 k-points) to 1.8 min (bands at 17 k-points) on 16 vCPUs (AMD EPYC), summing to 3.6 min.", "r²SCAN single point with band energies, 2 runs (32 atoms, bands at 1 k-point): 10 s (18 k-points) and 12 s (3×3×3 k-mesh) on 4 vCPUs (AMD EPYC).", "HSE06 single point with band energies (32 atoms, 18 k-points, bands at 2 k-points): 33 s on 16 vCPUs (AMD EPYC).", "HSE06 single point, 3 runs (64 atoms, 4 k-points, cell with vacuum): 15 to 48 min each on 16 vCPUs (AMD EPYC), summing to 79 min.", "Together these used 35 vCPU-hours.", "These runs were for 3 cuts of its faces together."]}}